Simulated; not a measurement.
{"formula": "CdSe", "space_group": "P6_3mc", "property": "point defect", "of": {"defect": "Se vacancy"}, "method": {"name": "r²SCAN+rVV10 supercell at one k-point, searched from several starting structures in PBEsol, corrected for its size, and set against HSE06's band edges, with the energies of the states that are stable or nearly so from a larger supercell of 96 atoms", "program": "VASP 6.6.1, with our DFT code for the band edges and the permittivity, and pydefect 0.10.1 for the correction", "known_error": "Seven anion vacancies' levels were 0.6 eV from measured ones on average; formation energies were 0.5 eV off for Schottky and Frenkel pairs, nearly all in halides, and a like calculation of neutral oxygen vacancies was 0.8 eV off; those tests had no larger supercell."}, "notes": ["Charges from +2 to 0 were calculated, in a supercell of 48 atoms whose images lie 11.1 Å apart. There, at one mean-value k-point, away from Γ, VASP relaxed seven defect structures with PBEsol, and then, with r²SCAN+rVV10, the best at each charge that the defect held. A relaxation stops, often at its first step in the second functional, once it is predicted to gain under 4 meV more in the first or 8 meV in the second, and that gain is counted. One that runs out of steps may have up to 50 meV left. The size correction (after Kumagai and Oba) uses a static permittivity of 9.4 to 9.9 by axis."], "caution": "Some of these results are doubtful; see the notes after them.", "structure": {"cell": {"a": 4.317, "c": 7.042}, "sites": [["Cd", "2b", "1/3", "2/3", 0], ["Se", "2b", "1/3", "2/3", 0.3757]], "relaxed_in": "r²SCAN+rVV10", "starting_structure": "a measured one from the Crystallography Open Database"}, "values": {"host_band_gap_eV": 1.58, "stable_charges": [2, 0], "further_charges_may_be_stable": true, "transition_levels": [{"charges": "+2/0", "above_valence_band_eV": 0.86, "below_conduction_band_eV": 0.73}], "formation_energy_with_fermi_level_at_valence_band_top_eV": {"+2": -0.34, "+1": 1.06, "0": 1.38}, "formation_energy_with_fermi_level_in_mid_gap_eV": 1.25, "growth_for_these_energies": {"favours_the_defect": "most", "chemical_potentials_from_elements_at_0_K_eV": {"Se": -1.45}, "in_equilibrium_with": ["elemental Cd"]}, "opposite_growth": {"chemical_potentials_from_elements_at_0_K_eV": {"Se": 0.0}, "in_equilibrium_with": ["elemental Se"], "adds_to_formation_energy_eV": 1.45}}, "ground_state": {"method": "r²SCAN+rVV10", "program": "our DFT code", "energy_above_hull_meV_per_atom": 0, "magnetic_order": "none"}, "notes_on_the_results": {"notes": ["Aligned by the mean electrostatic potential, HSE06's valence-band top lies 0.27 eV below r²SCAN+rVV10's, and its conduction-band bottom 0.24 eV above r²SCAN+rVV10's, whose gap is 1.07 eV with the supercell's settings. Unless it is said below, a deep level stays put while those edges move, so its depth changes by that edge's shift.", "With r²SCAN+rVV10, VASP also relaxed the states that are stable or nearly so in a larger supercell, of 96 atoms whose images lie 14.1 Å apart, and corrected them likewise. That changed their energies by +0.03 eV at +2, +0.02 eV at +1 and −0.19 eV at 0. The results include those changes, while the structures and any other state's energy are the first cell's. Counting from the valence-band top, the first cell alone gave (+2/0) at 0.97 eV. A still larger cell might move (+2/0) by up to as much again, either way.", "The level (+2/0) takes more than one electron at once (negative U), and there the charge +1 lies 0.54 eV higher.", "At a charge of +2, its 4 nearest Cd (at first 2.64 Å away) move about 0.65 Å outwards. At a charge of 0, its 4 nearest Cd (at first 2.64 Å away) move by up to 0.2 Å outwards and 0.8 Å inwards.", "No run was made at a negative charge, since the search stops where PBEsol shows no level of the defect's own for more electrons, so such a state isn't ruled out.", "With the Fermi level less than 0.17 eV above the valence-band top its energy is below zero, so it would form until it had pushed the Fermi level back.", "The remaining notes are on the crystal's structure and ground state.", "At its size, the gap in r²SCAN+rVV10 is typically 20 to 40% too narrow, by our tests, and can be under half the real one."]}, "run_times": {"this_property": ["Our DFT code, r²SCAN single point, 2 runs (4 atoms): 6 s (108 k-points) and 7 s (486 k-points) on 4 vCPUs (AMD EPYC).", "Our DFT code, r²SCAN single point with band energies, 3 runs (4 atoms): from 5 s (108 k-points, bands at 3 k-points) to 8 s (108 k-points, bands at 64 k-points) on 4 vCPUs (AMD EPYC), summing to 20 s.", "Our DFT code, HSE06 single point (4 atoms, 196 k-points): 13 s on 16 vCPUs (AMD EPYC).", "Our DFT code, r²SCAN DFPT Γ-point phonons, permittivity and Born charges with their ground state (4 atoms, 245 k-points, 700-point k-mesh for the density and further k-points of its own for the field's response): 83 s on 4 vCPUs (AMD EPYC).", "pydefect, finite-size charge corrections, 8 runs: 2 to 3 s each on 4 vCPUs, summing to 17 s.", "Its runs, timed or not, include those on the perfect crystal, and any on an element, but not those behind its hull of competing phases."]}}